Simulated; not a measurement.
{"formula": "Li7OF5", "space_group": "Cmcm", "property": "refractive index and optical absorption", "method": {"name": "r²SCAN by independent particles, moved to HSE06's gap, without excitons, local fields, phonons or spin–orbit coupling", "program": "dft", "known_error": "In our tests on 54 crystals with direct gaps over 1.2 eV, it missed the refractive index measured below the gap by 3% on average, while Abbe numbers were about a quarter too high, and absorption near the edge was often only half the measured."}, "notes": ["The onsets share the error of HSE06's gap. In our tests on 19 crystals other than halides to which it gave over 6 eV, HSE06 missed the measured gap, mostly an edge of absorption, by 0.65 eV on average, and was usually too narrow.", "The remaining notes are on the crystal's structure and ground state.", "The gap in r²SCAN is typically 20 to 30% too narrow, by our tests."], "structure": {"cell": {"a": 2.81, "b": 9.359, "c": 16.08}, "sites": [["Li", "4c", 0, 0.4279, 0.25], ["Li", "8f", 0, 0.0911, 0.6148], ["Li", "8f", 0, 0.199, 0.1823], ["Li", "8f", 0, 0.3659, 0.5372], ["O", "4c", 0, 0.798, 0.25], ["F", "4a", 0, 0, 0], ["F", "8f", 0, 0.2736, 0.0742], ["F", "8f", 0, 0.459, 0.6504]], "relaxed_in": "r²SCAN", "starting_structure": "a calculated one from the Alexandria database"}, "values": {"refractive_index_at_long_wavelengths": 1.44, "electronic_permittivity": 2.08, "refractive_index_at_589_nm": 1.45, "refractive_index_at_589_nm_by_polarisation": {"along a": 1.43, "along b": 1.46, "along c": 1.46}, "birefringence_at_long_wavelengths": 0.025, "birefringence_at_589_nm": 0.026, "abbe_number": 85, "onset_of_direct_absorption_at_1_per_μm_eV": 7.46, "onset_above_band_gap_eV": 1.18, "onset_of_direct_absorption_at_10_per_μm_eV": 7.9, "direct_absorption_at_589_nm_per_μm": 0, "efficiency_of_an_ideal_solar_cell_0.5_μm_thick_by_direct_absorption_percent": 0.0}, "ground_state": {"method": "r²SCAN", "program": "dft", "energy_above_hull_meV_per_atom": 52, "magnetic_order": "none"}, "notes_on_the_results": {"notes": ["Every transition is moved up by 1.13 eV, which makes the least direct gap 6.29 eV, as in HSE06. That is also its band gap, to within 0.02 eV.", "The transition across r²SCAN's least direct gap, at Γ, is weak: its Kane energy 2|p|²/m is 0.02 eV, as a mean over polarisations (0.05 along a, 0.00 along b and 0.00 along c). That is summed over the 2 transitions within about 0.03 eV of the lowest. The first transition at that point whose mean Kane energy is 1 eV or more lies 1.17 eV higher.", "Direct absorption that is under 1 per μm, but can still matter in a thick piece, begins at the least direct gap of 6.29 eV.", "Some polarisation reaches 1 per μm at 7.44 eV, and at 7.88 eV all of them do, a spread of 0.44 eV. By axis, it is first reached at 7.82 eV along a, 7.44 eV along b and 7.88 eV along c.", "Up to 13 eV, the mean ε₂, smoothed by 0.1 eV, has peaks of 0.94 at 9.6 eV and 1.4 at 10.8 eV."]}, "run_times": {"this_property": ["HSE06 single point with band energies (26 atoms, 40 k-points, bands at 2 k-points): 48 s on 16 vCPUs (Intel Xeon).", "r²SCAN single point with independent-particle optics (26 atoms, 80 k-points, 20-point k-mesh for the optics, 119 bands, k·p interpolation between the k-points): 55 s on 4 vCPUs (Intel Xeon).", "r²SCAN single point with independent-particle optics (26 atoms, 80 k-points, 1 k-point for the optics, 40 empty bands): 31 s on 4 vCPUs (Intel Xeon).", "Together these used 19 vCPU-minutes."]}}